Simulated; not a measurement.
{"material": "Al5Mo", "structure_type": "space group R-3c", "space_group": "R-3c (167)", "method": "Plane-wave PAW DFT, on a perfect, fully ordered crystal. r²SCAN, PBEsol and RPBE each relaxed it at 0 K within its space group, and searched its primitive cell for a lower electronic or magnetic state. Each keeps its own lattice. The main method is r²SCAN, whose lattice and moments any further method takes, with no such search. Spin–orbit coupling is left out unless it's named. Each film or square line is a flawless single crystal at 295 K, with the bulk's bands, and with walls that are assumed to scatter every electron diffusely. Grain boundaries, liners, surface states and confinement are left out, so the narrowest widths only show that model's limit. It's solved in the relaxation-time approximation, in which each state takes the transport time of the nearest patch of the Fermi surface in the bulk's full Boltzmann solution for scattering by phonons. A mean is over 192 evenly spread orientations, as for long grains in series.", "lab_check": "This model passed its lab check on elemental metals' films. With diffuse faces the main method differed from 16 measured rises in resistivity of thin single-crystal films, of 6 elemental metals and nearly all from one laboratory, by 39% on average (12 too low), where our limit for passing is 50%, and gave about half of the one magnet's. It differed from 12 less certain values by a factor of 1.5 on average. An earlier study of this model missed a stricter limit on more films. Lines are unchecked. No compound has a firm check.", "conventional_cell_by_method": {"r²SCAN": {"a_A": 4.9036, "c_A": 26.2122}, "PBEsol": {"a_A": 4.9119, "c_A": 26.1461}, "RPBE": {"a_A": 4.98, "c_A": 26.4585}}, "primitive_cell_in_r²SCAN": {"vectors_A": [[2.4518, 1.4155, 8.7374], [-2.4518, 1.4155, 8.7374], [0.0, -2.8311, 8.7374]], "fractional_sites": [["Al", 0.169, 0.169, 0.169], ["Al", 0.4063, 0.0937, 0.75], ["Al", 0.5937, 0.9063, 0.25], ["Al", 0.331, 0.331, 0.331], ["Al", 0.25, 0.5937, 0.9063], ["Al", 0.831, 0.831, 0.831], ["Al", 0.75, 0.4063, 0.0937], ["Al", 0.669, 0.669, 0.669], ["Al", 0.9063, 0.25, 0.5937], ["Al", 0.0937, 0.75, 0.4063], ["Mo", 0.0, 0.0, 0.0], ["Mo", 0.5, 0.5, 0.5]]}, "largest_difference_from_a_fuller_solution_on_the_Cartesian_axes_at_5_to_20_nm_percent": {"r²SCAN": 3.1, "PBEsol": 3.1, "RPBE": 3.2, "r²SCAN with spin–orbit coupling": 3.0}, "widths_nm": [2, 3, 4, 5, 7, 10, 15, 20, 30, 50], "mean_resistivity_uohm_cm": {"r²SCAN": {"bulk": 20.1, "film": [67.0, 53.1, 45.7, 41.0, 35.3, 30.9, 27.2, 25.3, 23.5, 22.0], "line": [126.0, 91.2, 73.8, 63.2, 50.9, 41.5, 34.2, 30.5, 26.8, 24.0]}, "PBEsol": {"bulk": 20.1, "film": [67.1, 53.2, 45.8, 41.1, 35.4, 30.9, 27.3, 25.4, 23.5, 22.1], "line": [126.0, 91.4, 74.0, 63.3, 51.0, 41.6, 34.2, 30.5, 26.9, 24.0]}, "RPBE": {"bulk": 22.1, "film": [70.9, 56.5, 48.7, 43.8, 37.9, 33.2, 29.5, 27.5, 25.6, 24.1], "line": [131.0, 95.6, 77.6, 66.6, 53.9, 44.2, 36.6, 32.8, 29.0, 26.1]}, "r²SCAN with spin–orbit coupling": {"bulk": 20.1, "film": [67.2, 53.3, 45.8, 41.1, 35.4, 30.9, 27.3, 25.4, 23.5, 22.1], "line": [126.0, 91.5, 74.0, 63.4, 51.1, 41.7, 34.3, 30.5, 26.9, 24.0]}}, "least_and_most_of_the_orientations_tried_in_r²SCAN_uohm_cm": {"film": {"5 nm": [34.8, 48.8], "10 nm": [27.4, 35.3], "20 nm": [23.4, 27.8]}, "line": {"5 nm": [54.0, 71.2], "10 nm": [37.0, 45.8], "20 nm": [28.2, 32.7]}}, "by_top_face_in_r²SCAN_uohm_cm": {"(0001), with the current along [11-20]": {"film": {"5 nm": 47.6, "10 nm": 34.4, "20 nm": 27.3}, "line": {"5 nm": 69.3, "10 nm": 44.8, "20 nm": 32.3}}, "(0001), with the current at right angles to [11-20]": {"film": {"5 nm": 47.6, "10 nm": 34.4, "20 nm": 27.3}, "line": {"5 nm": 69.3, "10 nm": 44.6, "20 nm": 32.1}}, "(10-10), with the current along [-12-10]": {"film": {"5 nm": 43.1, "10 nm": 31.9, "20 nm": 26.0}, "line": {"5 nm": 69.2, "10 nm": 44.8, "20 nm": 32.3}}, "(10-10), with the current at right angles to [-12-10]": {"film": {"5 nm": 41.2, "10 nm": 30.4, "20 nm": 24.6}, "line": {"5 nm": 61.5, "10 nm": 40.8, "20 nm": 29.8}}, "(11-20), with the current along [1-100]": {"film": {"5 nm": 40.7, "10 nm": 31.1, "20 nm": 25.8}, "line": {"5 nm": 69.3, "10 nm": 44.7, "20 nm": 32.1}}, "(11-20), with the current at right angles to [1-100]": {"film": {"5 nm": 39.0, "10 nm": 29.8, "20 nm": 24.5}, "line": {"5 nm": 61.6, "10 nm": 40.9, "20 nm": 29.8}}, "(10-11), with the current along [-12-10]": {"film": {"5 nm": 44.5, "10 nm": 32.7, "20 nm": 26.4}, "line": {"5 nm": 69.2, "10 nm": 44.8, "20 nm": 32.3}}, "(10-11), with the current at right angles to [-12-10]": {"film": {"5 nm": 41.1, "10 nm": 30.6, "20 nm": 24.8}, "line": {"5 nm": 62.4, "10 nm": 40.9, "20 nm": 29.7}}}, "mean_resistivity_of_a_10_nm_line": {"range_across_methods_as_percent_of_their_mean": 6.4, "over_copper's_in_the_same_functional": {"r²SCAN": 5.11, "PBEsol": 5.19, "RPBE": 5.1, "r²SCAN with spin–orbit coupling": 5.13}}, "mean_resistivity_of_a_5_nm_line": {"range_across_methods_as_percent_of_their_mean": 5.4, "over_copper's_in_the_same_functional": {"r²SCAN": 4.35, "PBEsol": 4.41, "RPBE": 4.32, "r²SCAN with spin–orbit coupling": 4.37}}, "run_times": ["r²SCAN relaxation of the crystal, with a search for lower electronic states, in the DFT code (12 atoms): 167 s on 16 vCPUs (AMD EPYC).", "PBEsol relaxation of the crystal, with a search for lower electronic states, in the DFT code (12 atoms): 157 s on 32 vCPUs (AMD EPYC).", "RPBE relaxation of the crystal, with a search for lower electronic states, in the DFT code (12 atoms): 96 s on 32 vCPUs (AMD EPYC).", "r²SCAN phonons and phonon-limited resistivity, in the DFT code (12 atoms): 2,527 s on 32 vCPUs (AMD EPYC).", "PBEsol phonons and phonon-limited resistivity, in the DFT code (12 atoms): 1,780 s on 32 vCPUs (AMD EPYC).", "RPBE phonons and phonon-limited resistivity, in the DFT code (12 atoms): 2,308 s on 32 vCPUs (AMD EPYC).", "phonons and phonon-limited resistivity in the DFT code, with no result as it passed its time limit: 18,004 s on 32 vCPUs (AMD EPYC).", "r²SCAN with spin–orbit coupling phonons and phonon-limited resistivity, in the DFT code (12 atoms): 629 s on one H200."]}